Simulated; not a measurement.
{"formula": "Mn3Co4Al", "space_group": "I4/mmm", "property": "phonon-limited electrical resistivity", "method": {"name": "Harmonic phonons and their coupling to each spin's electrons by linear response in PBEsol, without spin–orbit coupling, and then the Boltzmann equation with the spins held in the ground state's order, whose result our own script scales to the converged plasma energies", "program": "dft", "known_error": "It leaves out magnons and disorder of the spins, and in our tests it gave 0.24 to 0.79 times the measured resistivities of seven magnets that are ordered at 300 K, and Fe's current a polarisation of 21%, against 77% measured in a film (arXiv:2412.20531)."}, "notes": ["The mesh of phonons stands for a supercell 11 Å wide.", "The current is shared between the spins by Ziman's formula, as if only phonons scattered, and no collision flipped a spin.", "Magnons and disorder of the spins are left out. They add to the resistivity and mix the two spins' currents, the more so the nearer the ordering temperature is, which isn't calculated here.", "A magnet's phonons are interpolated plainly, with no correction from the mesh for the Fermi surface, which can put λ a fifth or more off.", "These numbers are for spins that are held in order, which can itself make directions differ. If the real crystal orders only below 300 K, or not at all, then at 300 K its current isn't polarised, and any disordered moments may scatter more than the phonons do.", "It's in PBEsol since we don't run r²SCAN's linear response on magnets.", "The remaining notes are on the crystal's structure and ground state.", "r²SCAN puts the magnetic metals Cr, Fe and Co too low in energy beside many of their compounds, so one that has been made can seem unstable, most of all where that element is among its competing phases.", "r²SCAN can give a metal moments that are too large, or that the real one lacks, and can choose the wrong order.", "r²SCAN's large moments on Mn made several metals' volumes over 5% too large in our tests."], "caution": "Some of these results are doubtful; see the notes after them.", "values": {"resistivity_300K_microohm_cm": 37, "resistivity_by_axis_300K_microohm_cm": {"a": 33, "c": 52}, "current_weighted_mean_free_path_300K_nm": null, "currents_spin_polarisation_towards_the_majority_percent": 100, "carriers_by_spin": {"majority": {"plasma_energy_eV": 2.2, "states_at_fermi_level_per_eV_per_atom": 0.46, "electron_phonon_coupling_lambda": 0.21, "transport_electron_phonon_coupling": 0.22}, "minority": {"has_next_to_no_states_at_fermi_level": true}}}, "structure": {"cell": {"a": 4, "c": 11.385}, "sites": [["Mn", "2a", 0, 0, 0], ["Mn", "4e", 0, 0, 0.2507], ["Co", "8g", 0, 0.5, 0.1279], ["Al", "2b", 0, 0, 0.5]], "relaxed_in": "r²SCAN", "starting_structure": "a calculated one from the Alexandria database"}, "ground_state": {"method": "r²SCAN", "program": "dft", "energy_above_hull_meV_per_atom": 45, "magnetic_order": "ferromagnetic"}, "notes_on_the_results": {"notes": ["The values aren't for the structure given, but for the one to which it relaxes again in PBEsol, where its volume is 2.5% smaller. The moments within its atoms' spheres are 6% below the ground state's, and its net moment is 12.00 μB per formula unit, against the ground state's 12.02.", "The resistivity that is given without an axis is the inverse of the conductivity's mean over directions, any mean free path is a mean too, and each plasma energy a root mean square. The mean free path, weighted by the current, comes out at 183 nm, far over the 4.23 that λ_tr and the carriers' speeds give, so it isn't among the values. A few carriers with next to nowhere to scatter to probably swamp its mean, and may make the resistivity too low.", "Any mean free path isn't scaled to the converged plasma energies, and its convergence wasn't checked. With an eighth of the points on the mesh for the Fermi surface, the resistivity differs by up to 19%. For a spin that carries much of the current, the density of states on the mesh for the Fermi surface is 4% below the converged one, so λ is probably about as much too low. The phonons' own mesh wasn't refined. At q = (0.5, 0, 0.5) in the reciprocal axes of the cell that is given, where a distortion would double the primitive cell, the phonons are merely interpolated, so an instability there could be missed."]}, "run_times": {"this_property": ["PBEsol single point, 2 runs (8 atoms, spin-polarised): 7 s (100 k-points) and 16 s (972 k-points) on 4 vCPUs (AMD EPYC).", "PBEsol relaxation (8 atoms, 400 k-points, spin-polarised, 5 steps): 17 s on 4 vCPUs (AMD EPYC).", "PBEsol DFPT electron–phonon coupling with its ground state and Boltzmann resistivity (8 atoms, 432 k-points, 16-point q-mesh, 8,192-point fine k- and q-mesh, spin-polarised): 31 min on 60 vCPUs (Intel Xeon).", "Together these used 31 vCPU-hours."]}}